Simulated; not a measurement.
{"formula": "Fe4Zn", "space_group": "Fmmm", "property": "orbital make-up of the electronic states", "method": {"name": "r²SCAN, with Löwdin's projections of the states", "program": "our DFT code", "known_error": "In our tests on 61 crystals, our DFT code and VASP agreed within 0.05 eV on a centre and 1 point on a share nine times in ten, but another choice of orbitals often changes a share by 10 to 60% of itself, and typically moves a centre by 0.1 eV, or by 0.3 for an early metal's d and 0.7 for a metal's p."}, "notes": ["Our DFT code projects the states on free atoms' orbitals, made orthogonal by Löwdin's method, and our own script averages over energy, so counts and shares are approximate.", "A shell's centre is the mean energy of the middle 80% of its filled states, over all its element's atoms, and its marks are the means around their 10% and 90% points. Its count includes its share of the bonds, so a formally empty shell has one too.", "In our tests against measurement (in arXiv:1505.05245 and arXiv:2007.11150), r²SCAN put the d states of Zn and Cd 1.6 to 3.2 eV too high.", "Energies are from the Fermi level, and states are counted down to −12 eV, or −17 for Zn 3d. A shell may have gaps between its marks, so its centre is a mean and needn't be a level. Weight in a distant band can pull a mark far out, and the centre too.", "Densities of states are of both spins, and are converged to about 5%, except beside narrow peaks and in dips. Those at the Fermi level are averaged over about 0.1 eV, so beside a steep edge they take in its tail.", "The rest of the states lies in shells that aren't named, such as most elements' outer s, or in no orbital, as between the atoms. Most metals' empty p shells aren't projected on, so their neighbours' counts and shares take in part of that weight.", "The remaining notes are on the crystal's structure and ground state.", "r²SCAN puts the magnetic metals Cr, Fe and Co too low in energy beside many of their compounds, so one that has been made can seem unstable, most of all where that element is among its competing phases.", "r²SCAN can give a metal moments that are too large, or that the real one lacks, and can choose the wrong order."], "caution": "The crystal's structure or ground state is in some doubt; see the notes after the results.", "structure": {"cell": {"a": 2.98, "b": 3.982, "c": 20.367}, "sites": [["Fe", "8i", 0, 0, 0.2007], ["Fe", "8i", 0, 0, 0.397], ["Zn", "4a", 0, 0, 0]], "relaxed_in": "r²SCAN", "starting_structure": "a calculated one, made by putting other elements into a structure from the Materials Project or the Crystallography Open Database and relaxing it with the learned potential PET-OMat"}, "values": {"filled_shells": {"Fe 3d": {"electrons_per_atom": 6.8, "centre_eV": -2.44, "lower_mark_eV": -4.5, "upper_mark_eV": -0.8}, "Zn 3d": {"electrons_per_atom": 10.0, "centre_eV": -7.79, "lower_mark_eV": -8.4, "upper_mark_eV": -7.1}}, "states_at_the_fermi_level_per_eV_per_atom": 0.52, "mean_states_per_eV_per_atom_in_ranges_from_the_fermi_level": {"−1.5 to 0 eV": 1.12, "−0.3 to 0 eV": 0.69, "0 to 0.3 eV": 0.49, "0 to 1.5 eV": 0.5}, "shares_at_the_fermi_level_percent": {"Fe 3d": 79, "the rest": 21}, "states_at_the_fermi_level_per_eV_per_atom_of_its_element": {"Fe 3d": 0.51, "Zn 3d": 0.011}}, "ground_state": {"method": "r²SCAN", "program": "our DFT code", "energy_above_hull_meV_per_atom": 9, "magnetic_order": "ferromagnetic", "kind_of_order_is_decided_in_this_method": false}, "notes_on_the_results": {"notes": ["Within 1.5 eV of the Fermi level the density of states, per eV and atom and averaged over about 0.1 eV, is highest (1.60) at −1.10 eV. Within 1.5 eV of the Fermi level it is lowest (0.36) at +0.70 eV.", "The remaining notes are on the crystal's structure and ground state.", "The magnetic order is undecided, since the lowest states are too close to rank with confidence."]}, "run_times": {"this_property": ["Our DFT code, r²SCAN single point with density of states (5 atoms, 15×15×15 k-mesh, 28×28×28 k-mesh for the density of states, spin-polarised): 99 s on 16 vCPUs (AMD EPYC)."]}}